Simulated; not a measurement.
{"formula": "Sr3CaTi4O12", "space_group": "C2", "property": "band gap", "method": {"name": "HSE06, without phonons or spin–orbit coupling, but for the values that name the coupling", "program": "dft", "known_error": "In our tests on 25 oxides of early transition metals to which it gave 2 to 4 eV, HSE06 missed the measured gap, mostly an edge of absorption, by 0.4 eV on average, and was usually too wide."}, "notes": ["Whether the gap is direct is left open, since the calculated cell is nearly 4 copies of a smaller one, whose bands it folds together."], "values": {"band_gap_eV": 3.62, "gap_type": null, "least_direct_gap_eV": null, "band_gap_with_spin_orbit_eV": 3.62}, "structure": {"cell": {"a": 9.505, "b": 5.522, "c": 9.495, "beta": 109.28}, "sites": [["Sr", "2a", 0, 0, 0], ["Sr", "4c", 0.2499, 1.0025, 0.7498], ["Ca", "2b", 0, 0.4925, 0.5], ["Ti", "4c", 0.1251, 0.4971, 0.873], ["Ti", "4c", 0.1259, 0.9956, 0.3763], ["O", "2a", 0, 0.4681, 0], ["O", "2b", 0, 0.9411, 0.5], ["O", "4c", 0.0133, 0.2571, 0.7363], ["O", "4c", 0.0134, 0.7553, 0.2415], ["O", "4c", 0.2271, 0.2718, 0.5088], ["O", "4c", 0.2398, 0.761, 0.0085], ["O", "4c", 0.25, 0.5491, 0.7489]], "relaxed_in": "r²SCAN", "starting_structure": "a calculated one from the Materials Project"}, "ground_state": {"method": "r²SCAN", "program": "dft", "energy_above_hull_meV_per_atom": 10, "band_gap_eV": 2.52, "magnetic_order": "none"}, "notes_on_the_results": {"notes": ["Spin–orbit coupling doesn't change the gap in r²SCAN on this structure, and so is taken not to change HSE06's."]}, "run_times": {"this_property": ["HSE06 single point with band energies (20 atoms, 48 k-points, bands at 4 k-points): 36 s on 16 vCPUs (AMD EPYC).", "r²SCAN+SOC single point with band energies (20 atoms, 48 k-points, with a search for the band edges over many further k-points): 77 s on 16 vCPUs (AMD EPYC).", "Together these used 30 vCPU-minutes.", "Of these, the runs added for a study of the band edges with spin–orbit coupling (methods run: r²SCAN+SOC) used 21 vCPU-minutes.", "A calculation may also rest on runs that weren't added for it."]}}